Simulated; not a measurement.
{"formula": "SrYNpO6", "space_group": "P-31c", "property": "band gap", "method": {"name": "HSE06, without phonons or spin–orbit coupling, but for the values that name the coupling", "program": "dft", "known_error": "In our three tests on gaps that end in an empty f level, HSE06 without spin–orbit coupling lay 0 to 1.1 eV above the measured optical gap."}, "notes": ["HSE06's band edges were sought on its k-mesh, at points where the ground state's bands lie at or near their edges, and where its own levels pointed to a narrower gap. So a place that symmetry doesn't fix is usually taken from those bands, and is only rough.", "The change that spin–orbit coupling makes to the gap is from HSE06 made self-consistent with it.", "Coordinates of k are in the reciprocal axes of the conventional cell."], "structure": {"cell": {"a": 5.809, "c": 9.96}, "sites": [["Sr", "2b", 0, 0, 0], ["Y", "2c", "1/3", "2/3", 0.25], ["Np", "2d", "2/3", "1/3", 0.25], ["O", "12i", 0.0309, 0.3825, 0.6425]], "relaxed_in": "r²SCAN", "starting_structure": "a calculated one from the Alexandria database"}, "values": {"band_gap_eV": 3.22, "gap_type": "indirect, but nearly direct", "valence_top_at": "near k = (0.32, 0.32, 0.18)", "conduction_bottom_at": "Γ", "least_direct_gap_eV": 3.24, "least_direct_gap_at": "Γ", "band_gap_with_spin_orbit_eV": 2.88, "least_direct_gap_with_spin_orbit_eV": 2.89}, "ground_state": {"method": "r²SCAN", "program": "dft", "energy_above_hull_meV_per_atom": 96, "band_gap_eV": 1.52, "band_gap_with_spin_orbit_eV": 1.2, "magnetic_order": "none"}, "run_times": {"this_property": ["HSE06 single point with band energies, 2 runs (18 atoms): 38 s (18 k-points, bands at 2 k-points) and 79 s (48 k-points, bands at 4 k-points) on 16 vCPUs (AMD EPYC).", "HSE06+SOC single point with band energies (18 atoms, 18 k-points, bands at 2 k-points): 5.3 min on 16 vCPUs (AMD EPYC).", "Together these used 1.9 vCPU-hours."]}}